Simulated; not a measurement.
{"material": "amorphous Ge₂₀Te₅₁Se₂₉", "family": "selector and phase-change alloys", "design": {"base": "Te", "second": "Ge", "second_percent": 20, "third": "Se", "third_percent": 29, "fourth": null, "fourth_percent": 0}, "nominal_atomic_percent": {"Ge": 20.0, "Se": 29.0, "Te": 51.0}, "method": "One cell of this glass, which learned potentials quenched from the melt and DFT then relaxed. One cell's values scatter about the glass's. The melts were cooled under a load, which was chosen to bring six trial glasses near their measured densities. So fast a quench leaves more disorder than a real glass has, and the composition may really crystallise or unmix. VASP then calculated the cells in r²SCAN+rVV10 at one k-point, without spin. A cell counts as relaxed if no force is over 0.15 eV/Å. A learned potential proposes how the ions follow a strain or a field, and directions in which it slides are pinned. That can leave one cell's modulus a fifth too high. The moduli are Voigt's averages, an upper bound. Neighbours are counted within 0.4 Å of the sum of their covalent radii but not across four-membered rings, and their means are over the atoms. The mean bond length averages each kind of bond's median. The formation energy is from the elements' crystals and molecules, whose runs had their own cutoff and k-meshes, with no correction. The electrons' responses are plain r²SCAN's. The spectrum is of independent electrons on a finer mesh, with the empty bands raised by HSE06's shift. Tauc's line is fitted where α is 100,000 to 400,000 per cm. The index is at 1550 nm, from that spectrum alone. The index leaves out the defects' absorption, below the Tauc gap or under 0.25 eV in r²SCAN. A nearly gapless cell's index can be a fifth from the others'.", "check_against_measurements": {"summary": "Against measurements on chalcogenide films and glasses, this method's mean error, and its root-mean-square error in a change, were: density 3% low and 4% (32 cases, and 1 with no value); Young's modulus 14% low and 20% (32 cases); index 7% high and 11% (18 cases); dielectric constant κ 4% high and 24% (8 cases, and 2 with no value); Tauc gap 22% low and 29% (27 cases). Over amorphous materials of all sorts, they were 1% high and 2% for 50 bond lengths, and 1% high and 13% for 53 coordination numbers. Between like materials the Tauc gap did no better than predicting no change. There were too few cases to judge dielectric constant κ. No formation energy or thermal conductivity was compared.", "properties": {"density": {"bar": "met", "least_change_taken_as_resolved": "10%"}, "Young's modulus": {"bar": "missed, with an error in a change of 20%, against a bar of 13% and 44% for predicting no change", "least_change_taken_as_resolved": "22%"}, "refractive index": {"bar": "missed, with an error in a change of 11%, against a bar of 3.5% and 22% for predicting no change", "least_change_taken_as_resolved": "13%"}, "mean bond length": {"bar": "missed, with an error in a change of 2.7% among films, against a bar of 2% and 22% for predicting no change", "least_change_taken_as_resolved": "4%"}, "mean coordination number": {"bar": "missed, with an error in a change of 13% (15% among films), against a bar of 10% and 69% for predicting no change", "least_change_taken_as_resolved": "17%"}}, "failed": {"Tauc gap, between like materials": "an error in a change of 29%, against a bar of 9% and 24% for predicting no change"}}, "atoms_in_the_cell": {"Ge": 20, "Se": 29, "Te": 51}, "density_g_per_cm3": 5.043, "youngs_modulus_gpa": 19.148, "mean_coordination": 2.44, "mean_bond_length_angstrom": 2.573, "formation_energy_ev_per_atom": -0.015, "refractive_index": 3.528, "tauc_gap_ev": 0.924, "bulk_modulus_gpa": 14.34, "shear_modulus_gpa": 7.495, "electronic_dielectric_constant": 10.984, "hse06_gap_between_levels_at_gamma_ev": 0.841, "failures": [], "structure_from_the_learned_potential": {"cubic_cell_side_angstrom": 14.938, "positions_angstrom": {"Ge": [[1.743, 3.506, 5.499], [11.063, 2.781, 11.862], [4.094, 6.71, 1.189], [11.897, 12.201, 2.788], [4.321, 0.154, 13.142], [6.244, 11.934, 14.072], [5.357, 6.987, 4.332], [8.177, 5.264, 13.098], [7.825, 8.995, 5.797], [0.343, 9.072, 13.066], [9.475, 0.193, 5.262], [1.933, 8.151, 10.136], [6.071, 4.216, 10.865], [1.414, 8.344, 1.551], [3.299, 6.188, 7.216], [8.936, 0.672, 9.677], [0.289, 10.941, 11.431], [11.54, 9.15, 13.468], [0.451, 6.739, 4.899], [9.045, 10.58, 0.911]], "Se": [[13.42, 6.087, 6.013], [1.643, 5.044, 3.745], [14.583, 8.177, 3.16], [1.82, 6.237, 0.524], [13.383, 7.658, 13.153], [1.81, 4.393, 7.705], [9.841, 2.89, 9.802], [13.901, 9.577, 8.16], [7.188, 10.071, 2.328], [10.068, 12.701, 1.183], [2.197, 7.965, 6.07], [7.533, 6.69, 14.889], [3.089, 14.012, 14.896], [8.185, 13.751, 3.821], [13.438, 13.248, 1.132], [5.463, 5.671, 6.466], [14.908, 2.0, 5.222], [8.163, 10.598, 13.644], [3.605, 8.786, 2.317], [3.883, 6.943, 9.419], [5.33, 7.024, 14.102], [7.321, 6.228, 11.08], [0.804, 12.719, 12.93], [9.876, 8.473, 11.786], [2.086, 7.599, 12.452], [6.548, 0.83, 9.704], [5.08, 5.169, 2.631], [3.877, 2.495, 5.181], [0.686, 10.156, 0.202]], "Te": [[11.235, 6.925, 10.298], [13.487, 3.059, 10.871], [12.507, 0.702, 8.152], [2.206, 10.698, 9.708], [7.325, 11.772, 9.294], [6.067, 0.004, 4.523], [3.285, 0.879, 1.812], [8.187, 7.757, 8.066], [3.602, 0.874, 7.138], [4.349, 10.994, 12.576], [11.058, 3.958, 5.352], [3.515, 4.435, 11.394], [6.059, 9.819, 10.769], [0.568, 13.055, 6.96], [5.504, 12.279, 7.265], [10.832, 8.771, 8.117], [8.61, 2.645, 5.27], [10.742, 4.902, 13.377], [0.108, 10.689, 5.475], [3.411, 14.365, 10.806], [5.763, 12.101, 1.685], [5.944, 1.425, 2.116], [10.021, 13.896, 11.322], [5.348, 9.902, 5.709], [6.801, 14.338, 13.174], [8.008, 7.157, 3.974], [12.017, 11.676, 13.162], [11.839, 14.762, 4.174], [12.828, 11.056, 10.515], [6.328, 3.083, 8.515], [1.647, 11.653, 3.279], [14.814, 4.439, 12.872], [2.927, 13.699, 5.347], [12.593, 13.124, 6.932], [3.929, 2.824, 13.721], [1.308, 1.13, 10.827], [13.321, 4.762, 1.946], [0.257, 1.271, 7.738], [10.615, 0.706, 13.376], [11.577, 8.253, 5.437], [10.784, 8.644, 0.984], [7.159, 2.853, 12.825], [1.165, 2.693, 14.541], [14.709, 7.318, 8.928], [10.7, 1.323, 2.015], [0.286, 14.008, 2.76], [13.168, 2.024, 1.135], [9.413, 13.975, 7.628], [9.82, 10.622, 5.44], [14.244, 14.598, 12.223], [10.844, 5.21, 2.891]]}}, "structure_relaxed_by_dft": {"cubic_cell_side_angstrom": 15.0, "positions_angstrom": {"Ge": [[1.696, 3.593, 5.517], [11.119, 2.772, 11.831], [4.023, 6.7, 1.266], [11.979, 12.363, 2.761], [4.351, 0.158, 13.322], [6.304, 11.985, 14.166], [5.324, 6.981, 4.371], [8.033, 5.289, 13.061], [7.884, 9.044, 5.783], [0.305, 9.12, 13.126], [9.567, 0.116, 5.24], [1.952, 8.187, 10.232], [5.949, 4.226, 10.825], [1.346, 8.379, 1.601], [3.272, 6.213, 7.275], [9.074, 0.634, 9.565], [0.267, 11.003, 11.498], [11.614, 9.13, 13.475], [0.37, 6.791, 4.987], [9.111, 10.601, 0.917]], "Se": [[13.457, 6.068, 6.115], [1.504, 5.117, 3.755], [14.611, 8.323, 3.274], [1.725, 6.257, 0.591], [13.445, 7.637, 13.141], [1.801, 4.398, 7.753], [10.044, 2.821, 9.687], [14.055, 9.721, 8.156], [7.221, 9.957, 2.248], [10.086, 12.736, 1.205], [2.164, 7.989, 6.146], [7.466, 6.67, 14.922], [3.154, 14.025, 0.064], [8.263, 13.643, 3.88], [13.46, 13.379, 1.052], [5.473, 5.741, 6.557], [14.985, 2.013, 5.281], [8.291, 10.784, 13.687], [3.539, 8.788, 2.392], [3.866, 6.914, 9.499], [5.246, 7.09, 14.233], [7.098, 6.304, 11.121], [0.818, 12.812, 13.002], [9.905, 8.487, 11.814], [2.073, 7.636, 12.55], [6.688, 0.845, 9.527], [5.064, 5.145, 2.657], [3.834, 2.638, 5.063], [0.608, 10.177, 0.234]], "Te": [[11.081, 6.76, 10.388], [13.617, 3.148, 11.043], [12.749, 0.585, 8.258], [2.282, 10.739, 9.848], [7.476, 11.79, 9.378], [6.154, 14.745, 4.81], [3.4, 0.811, 1.938], [8.288, 7.789, 8.046], [3.736, 0.993, 7.017], [4.459, 11.118, 12.549], [11.115, 3.94, 5.415], [3.42, 4.391, 11.498], [6.18, 9.85, 10.817], [0.759, 12.982, 7.149], [5.71, 12.317, 7.311], [10.876, 8.809, 8.237], [8.68, 2.578, 5.363], [10.655, 5.038, 13.129], [0.242, 10.726, 5.435], [3.483, 14.481, 10.93], [5.844, 12.05, 1.714], [6.051, 1.245, 2.396], [10.1, 13.966, 11.257], [5.401, 9.978, 5.801], [6.835, 14.483, 13.492], [7.981, 7.13, 4.037], [12.15, 11.631, 13.209], [11.921, 14.994, 4.036], [12.894, 11.079, 10.508], [6.348, 3.15, 8.461], [1.646, 11.813, 3.209], [14.905, 4.351, 13.215], [2.888, 13.85, 5.4], [12.958, 13.211, 6.808], [3.944, 2.838, 13.867], [1.363, 1.176, 10.867], [13.106, 4.925, 1.712], [0.373, 1.26, 7.787], [10.626, 0.715, 13.361], [11.627, 8.309, 5.545], [10.822, 8.632, 0.924], [7.147, 2.849, 12.684], [1.251, 2.51, 14.767], [14.717, 7.497, 9.137], [10.602, 1.466, 1.986], [0.217, 14.132, 2.709], [12.715, 2.352, 0.548], [9.702, 13.939, 7.59], [9.892, 10.619, 5.307], [14.362, 14.697, 12.244], [10.78, 5.308, 3.007]]}}, "run_times": ["melt and quench on a learned NEP in LAMMPS, and an anneal on PET-MAD-S 1.6, 6 runs (100 atoms): 719 to 939 s each on 4 vCPUs (AMD EPYC, Intel Xeon).", "r²SCAN+rVV10 relaxation in VASP, 6 runs (100 atoms): 600 to 1,326 s each on 16 vCPUs (AMD EPYC, Intel Xeon).", "r²SCAN response to a field in VASP, with no result: 74 s on 16 vCPUs (Intel Xeon).", "r²SCAN+rVV10 elastic constants in VASP, 6 runs (100 atoms): 806 to 1,618 s each on 16 vCPUs (AMD EPYC, Intel Xeon).", "HSE06 levels in VASP, 4 runs (100 atoms): 198 to 267 s each on 16 vCPUs (AMD EPYC, Intel Xeon).", "r²SCAN optical spectrum in VASP, 4 runs (100 atoms): 490 to 948 s each on 16 vCPUs (AMD EPYC, Intel Xeon).", "r²SCAN response to a field in VASP, 3 runs (100 atoms): 1,541 to 7,610 s each on 16 vCPUs (AMD EPYC, Intel Xeon).", "r²SCAN+rVV10 force constants in VASP, 2 runs (100 atoms): 575 to 734 s each on 16 vCPUs (AMD EPYC, Intel Xeon)."]}